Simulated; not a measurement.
{"formula": "ScCuSi", "space_group": "Pnma", "property": "Seebeck coefficient against doping and temperature", "of": {"carriers": "holes"}, "method": {"name": "Boltzmann equation at a constant relaxation time, on HSE06's bands with spin–orbit coupling, as our own script fitted them to its levels and r²SCAN's", "program": "The DFT code and BoltzTraP2 26.3.1", "known_error": "In our tests on five undoped semimetals at 300 K, it had the wrong sign in two, and missed the measured coefficients by 8 to 79 μV/K, while it gave another, Fe₂VAl, a false gap of about 1 eV. In later tests with the DFT code on ScAs and WSi₂, whose bands overlap by over 1 eV, it had the right signs, and missed their small coefficients by up to 7 μV/K. Our only test on a doped crystal whose bands overlap by over 0.1 eV in r²SCAN was Cu₃SbSe₄, which is really a semiconductor, and there it missed measured coefficients by up to 370 μV/K."}, "notes": ["BoltzTraP2 interpolated the bands from 810 k-points that symmetry leaves distinct, and misses further points near the edges by about 9 meV.", "Each mass is that of one parabolic band with as many holes and the same conductivity or Seebeck coefficient. Those are of the holes alone, and count the undoped crystal's own among them.", "The values without an axis are for grains of all orientations side by side.", "While one sign of carrier conducts, the coefficient depends on how the relaxation time changes with energy, and not on its length. The second set of values has scattering in proportion to the density of states, which in doped crystals missed measurements by more, nearly always falling short, and sometimes had the wrong sign. Among undoped semimetals it had the measured sign in CoSi, NbP, NbAs, TaAs and ScAs, but on r²SCAN's bands not in Fe₂VAl.", "Doping only moves the Fermi level in the static crystal's bands, which is crude at 10²¹ per cm³. Phonon drag and polarons are left out, and whether the crystal can be so doped or so heated isn't calculated."], "caution": "Some of these results are doubtful; see the notes after them.", "structure": {"cell": {"a": 6.554, "b": 3.972, "c": 7.164}, "sites": [["Sc", "4c", 0.0066, 0.25, 0.197], ["Cu", "4c", 0.1592, 0.25, 0.5681], ["Si", "4c", 0.2738, 0.25, 0.8938]], "relaxed_in": "r²SCAN", "starting_structure": "a calculated one from the Materials Project"}, "values": {"net_doping_per_cm3": [1e+18, 1e+19, 1e+20, 1e+21], "seebeck_coefficient_microvolt_per_K": {"300 K": [8, 8, 10, 15], "600 K": [7, 7, 9, 23], "900 K": [4, 4, 6, 25]}, "seebeck_coefficient_with_scattering_by_density_of_states_microvolt_per_K": {"300 K": [2, 2, 3, 17], "600 K": [7, 7, 9, 25], "900 K": [14, 14, 16, 29]}, "seebeck_coefficient_by_axis_microvolt_per_K": {"a": {"300 K": [9, 9, 9, 12], "600 K": [14, 14, 15, 29], "900 K": [13, 13, 16, 35]}, "b": {"300 K": [21, 21, 22, 23], "600 K": [20, 20, 22, 31], "900 K": [15, 16, 18, 33]}, "c": {"300 K": [-4, -4, -2, 8], "600 K": [-9, -9, -7, 11], "900 K": [-12, -12, -9, 12]}}, "conductivity_over_relaxation_time_1e18_per_ohm_m_s": {"300 K": [78, 78, 78, 90], "600 K": [84, 84, 84, 92], "900 K": [92, 92, 92, 98]}, "conductivity_over_relaxation_time_by_axis_1e18_per_ohm_m_s": {"a": {"300 K": [43, 43, 44, 47], "600 K": [45, 45, 45, 50], "900 K": [49, 49, 49, 54]}, "b": {"300 K": [91, 91, 93, 120], "600 K": [100, 100, 100, 120], "900 K": [110, 110, 110, 130]}, "c": {"300 K": [98, 98, 98, 100], "600 K": [110, 110, 110, 110], "900 K": [120, 120, 110, 120]}}, "undoped_seebeck_coefficient_microvolt_per_K": {"300 K": 8, "600 K": 7, "900 K": 4}, "undoped_seebeck_coefficient_with_scattering_by_density_of_states_microvolt_per_K": {"300 K": 2, "600 K": 7, "900 K": 14}, "undoped_seebeck_coefficient_by_axis_microvolt_per_K": {"a": {"300 K": 9, "600 K": 14, "900 K": 13}, "b": {"300 K": 21, "600 K": 20, "900 K": 15}, "c": {"300 K": -4, "600 K": -9, "900 K": -12}}, "undoped_conductivity_over_relaxation_time_1e18_per_ohm_m_s": {"300 K": 78, "600 K": 84, "900 K": 92}, "undoped_conductivity_over_relaxation_time_by_axis_1e18_per_ohm_m_s": {"a": {"300 K": 43, "600 K": 45, "900 K": 49}, "b": {"300 K": 91, "600 K": 100, "900 K": 110}, "c": {"300 K": 98, "600 K": 110, "900 K": 120}}, "undoped_carriers_of_each_sign_per_cm3": {"300 K": 8.2e+20, "600 K": 9.1e+20, "900 K": 1e+21}, "fermi_level_below_the_valence_band_top_eV": {"300 K": [0.32, 0.32, 0.33, 0.4], "600 K": [0.32, 0.32, 0.32, 0.4], "900 K": [0.32, 0.32, 0.33, 0.4]}, "conductivity_mass_in_electron_masses": {"300 K": [0.57, 0.57, 0.57, 0.58], "600 K": [0.59, 0.59, 0.59, 0.61], "900 K": [0.61, 0.61, 0.61, 0.64]}, "seebeck_mass_in_electron_masses": {"300 K": [1.8, 1.8, 1.8, 1.6], "600 K": [1.6, 1.6, 1.6, 1.6], "900 K": [1.5, 1.5, 1.5, 1.5]}, "highest_power_factor_over_relaxation_time_1e10_W_per_m_K2_s": {"300 K": 2.0, "600 K": 4.9, "900 K": 6.2}, "doping_at_that_power_factor_per_cm3": {"300 K": 1e+21, "600 K": 1e+21, "900 K": 1e+21}, "seebeck_coefficient_at_that_power_factor_microvolt_per_K": {"300 K": 15, "600 K": 23, "900 K": 25}, "overlap_of_these_bands_eV": 0.56}, "ground_state": {"method": "r²SCAN", "program": "dft", "energy_above_hull_meV_per_atom": 0, "magnetic_order": "none"}, "notes_on_the_results": {"notes": ["The bands are r²SCAN's, corrected by a fit to HSE06's own levels at 54 k-points. Near the edges the fit misses a point that is left out of it by about 16 meV, on average.", "The bands have an overlap of 0.56 eV, against an overlap of 0.50 eV in r²SCAN with spin–orbit coupling. A narrow gap or an overlap can change much with the method, and these results with it.", "Within 0.3 eV of their top, the valence bands have maxima at Γ (one valley), at a point near k = (0, 0.11, 0) (2 valleys, 0.12 eV lower), at Γ (one valley, 0.19 eV lower) and at a point near k = (0.42, 0, 0) (2 valleys, 0.22 eV lower). Here k is in the reciprocal axes of the conventional cell. Near the valence band's top the fit misses one of HSE06's own levels by 34 meV, so a valley there may be only the fit's, and the holes' masses and coefficients may be well off. Valleys with a barrier of under 15 meV between them count as one.", "If the real crystal has a gap, even HSE06 may leave it too narrow or closed, since the structure was relaxed without one, which can move the bonds that set it.", "The undoped crystal's own electrons and holes change the coefficient by 10 μV/K or more up to 10²¹ per cm³ at 300 K, up to 10²¹ at 600 K and up to 10²¹ at 900 K, and the second set's often at heavier doping and lower temperature too. Those values hang on the overlap, and on giving electrons and holes the same relaxation time.", "The undoped values hang on the overlap, and the coefficient above all on the assumption that electrons and holes have the same relaxation time.", "The highest power factor is sought among the dopings of 10¹⁷ to 10²¹ per cm³ that give the coefficient the carriers' own sign, and leave the Fermi level within 0.5 eV of the overlap. At 300, 600 and 900 K it is still rising at one of those limits. At 300, 600 and 900 K its coefficient is under 100 μV/K in size, so the carriers' own conduction of heat would leave a poor thermoelectric."]}, "run_times": {"this_property": ["r²SCAN+SOC single point with band energies, 14 runs (12 atoms, 300 k-points): from 19 s (bands at 12 k-points) to 39 s (bands at 87 k-points) on 16 vCPUs (AMD EPYC), summing to 7.6 min.", "Gaussian-process model of a hybrid's correction to the bands, 4 runs: 2 to 3 s each on 4 vCPUs (AMD EPYC), summing to 9 s.", "HSE06+SOC single point with band energies, 6 runs (12 atoms, 45 k-points, light settings): from 2.0 min (bands at 6 k-points) to 2.5 min (bands at 9 k-points) on 16 vCPUs (AMD EPYC), summing to 13 min.", "BoltzTraP2, band interpolation and Boltzmann transport (12 atoms, 12 bands, 810 irreducible k-points): 32 s on 4 vCPUs (AMD EPYC).", "BoltzTraP2, band interpolation and search for valleys (12 atoms, 12 bands, 810 irreducible k-points): 26 s on 4 vCPUs (AMD EPYC).", "Together these used 5.7 vCPU-hours."]}}